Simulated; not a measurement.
{"formula": "LaNb7O12", "space_group": "P2_1/c", "property": "point defect", "of": {"defect": "interstitial H"}, "method": {"name": "HSE06 supercell at one k-point, with the atoms held where r²SCAN left them after a search in PBEsol, and corrected for its size", "program": "VASP 6.6.1, with our DFT code for the band gap and the permittivities, and pydefect 0.10.1 for the correction", "known_error": "Hydrogen's levels were 0.09 eV from measured ones on average in eight semiconductors."}, "notes": ["Charges from +1 to −3 were calculated, in a supercell of 80 atoms whose images lie 9.2 Å apart. There, at one mean-value k-point, away from Γ, VASP relaxed 19 defect structures with PBEsol, and then, with r²SCAN, the best at each charge that the defect held. A relaxation stops, often at its first step in the second functional, once it is predicted to gain under 4 meV more in the first or 8 meV in the second, and that gain is counted. One that runs out of steps may have up to 50 meV left. The size correction (after Kumagai and Oba) uses a static permittivity of 24 to 39 by axis.", "Only its likeliest places were calculated, so a lower one may have been missed. Only the nearest neighbours are listed, so longer bonds may be left out.", "A shallow level's depth isn't the hybrid's own, since the model takes its mass and permittivity from the study in r²SCAN."], "caution": "Some of these results are doubtful; see the notes after them.", "values": {"host_band_gap_eV": 1.21, "stable_charges": [1, 0], "transition_levels": [{"charges": "+1/0", "above_valence_band_eV": 1.16, "below_conduction_band_eV": 0.04, "kind": "shallow donor"}]}, "structure": {"cell": {"a": 10.797, "b": 9.226, "c": 10.341, "beta": 104.35}, "sites": [["La", "4e", 0.3335, 0.017, 0.0508], ["Nb", "4e", -0.0001, 0.1146, 0.8398], ["Nb", "4e", 0.1489, 0.6273, 0.9613], ["Nb", "4e", 0.1553, 0.1254, 0.6176], ["Nb", "4e", 0.2799, 0.1159, 0.4075], ["Nb", "4e", 0.2824, 0.6235, 0.2324], ["Nb", "4e", 0.4118, 0.6343, 0.0319], ["Nb", "4e", 0.419, 0.1192, 0.6846], ["O", "2a", 0, 0, 0], ["O", "2c", 0, 0, 0.5], ["O", "4e", 0.0043, 0.2323, 0.6839], ["O", "4e", 0.1363, 0.741, 0.621], ["O", "4e", 0.1388, 0.5056, 0.7839], ["O", "4e", 0.1508, 0.0089, 0.7937], ["O", "4e", 0.1508, 0.236, 0.9541], ["O", "4e", 0.2809, 0.7291, 0.4208], ["O", "4e", 0.2912, 0.2313, 0.2206], ["O", "4e", 0.4139, 0.7304, 0.6873], ["O", "4e", 0.4238, 0.2491, 0.0186], ["O", "4e", 0.4292, 0.502, 0.3562], ["O", "4e", 0.4309, 0.5007, 0.8621]], "relaxed_in": "r²SCAN", "starting_structure": "a calculated one from the Materials Project"}, "ground_state": {"method": "r²SCAN", "program": "our DFT code", "energy_above_hull_meV_per_atom": 0, "magnetic_order": "none"}, "notes_on_the_results": {"notes": ["VASP then ran HSE06 on five of the defect's structures and on the perfect cell, with the atoms held. Those are the states that were stable in r²SCAN or might become so, and the hybrid hasn't tested any other charge. The valence-band top is the perfect cell's highest level, moved by r²SCAN's step from its k-point to the true top, and the gap of 1.2 eV is HSE06's by our DFT code.", "As the Fermi level rises through the gap, the defect's charge goes from +1 to 0. (+1/0) is shallow: no deeper state of its electron was found, and a hydrogen-like model with a calculated band mass of 3.1 free-electron masses binds it by roughly 0.043 eV. No negative state was found to be stable in the gap (though the crossing (+1/−2) lies only 0.04 eV inside the conduction band).", "Counting from the valence-band top, the study from r²SCAN's energies, in the same gap, has (+1/0) shallow, about 0.043 eV from the conduction-band bottom by a hydrogen-like model.", "At a charge of +1, it has 6 Nb at 1.99 to 2.04 Å.", "In HSE06 some of the charge is in a band at a charge of 0, so that state is left out.", "At a charge of −2, HSE06 leaves a force of 1.0 eV/Å, net of any in the perfect cell, on an atom of a localised state that misses being stable by 0.15 eV, so that state might gain up to some tenths of an eV by relaxing.", "These further numbers aren't settled. A state at a charge of 0 isn't counted, since some of the charge is in a band. If it is counted, then by HSE06's own states, at +1, 0, −1, −2 and −3, (+1/0) lies 0.26 eV below the conduction-band bottom. The energy of so spread an electron depends on the cell. At its one k-point, the perfect crystal's lowest empty level lies 0.02 eV above the conduction-band bottom, and the electron gains up to 0.13 eV by exchange with itself.", "The remaining notes are on the crystal's structure and ground state.", "At its size, the gap in r²SCAN is typically 20 to 40% too narrow, by our tests, and can be under half the real one."]}, "run_times": {"this_property": ["Our DFT code, r²SCAN single point (80 atoms, 12 k-points): 94 s on 4 vCPUs (Intel Xeon Platinum 8488C).", "Our DFT code, HSE06 single point (80 atoms, 6 k-points): 5.6 min on 32 vCPUs (AMD EPYC).", "Our DFT code, r²SCAN single point with band energies (80 atoms, 24 k-points, bands at 4 k-points): 76 s on 4 vCPUs (Intel Xeon 6975P-C).", "Our DFT code, r²SCAN DFPT Γ-point phonons, permittivity and Born charges with their ground state (80 atoms, 36 k-points, further k-points of its own for the field's response): 46 s on one H100 GPU.", "pydefect, finite-size charge corrections, 26 runs: 2 to 3 s each on 4 vCPUs, summing to 54 s.", "Its runs, timed or not, include those on the perfect crystal, and the semilocal search for the defect's structures."]}}